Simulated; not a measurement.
{"material": "amorphous Nd₀.₇P₀.₃O₁.₈ on GaN", "family": "amorphous insulators on GaN and silicon carbide", "design": {"channel": "GaN", "host": "Nd", "guest": "P", "share": 0.3, "nitrogen": 0}, "what": "one cell of amorphous Nd₀.₇P₀.₃O₁.₈", "formula": "Nd25O65P11", "method": "Quenched from the melt with the learned potential PET-MAD, which also gave the vibrations, and relaxed with its cell in r²SCAN (our DFT code). The gap with vibrations is from one snapshot, so its difference from the gap at rest is noisy. A gap is at Γ. It passes over one filled level for every 20 anions, and up to as many empty ones that are spread over fewer than ten atoms. The optical permittivity is from r²SCAN in VASP.", "check_against_measurements": {"summary": "Barriers for holes were compared with 18 photoemission values from three groups, mostly of simple oxides on GaN. A change of insulator within one group's values was 0.63 eV off, against 1.03 eV for predicting no change, but among the metal oxides alone it was hardly better than predicting no change. Barriers for electrons failed the same check (1.6 eV off, no better than no change), and oxynitrides, the interface's own dipole and the other properties are unchecked.", "properties": {"barrier for holes": {"bar": "missed, with an error in a change of 0.63 eV, where 0.5 was allowed and predicting no change gives 1.03", "least_change_taken_as_resolved": "0.65 eV"}}, "failed": {"barrier for electrons": "an error in a change of 1.63 eV, against a bar of 0.50 and 1.60 for predicting no change"}}, "known_limit": "Against 12 measured cases on GaN and SiC, ten of this method's conduction edges were within about 0.8 eV, as often high as low. MgO's was about 3 eV too low, and that of an oxide of Al and Ti 1.5 eV too high. So a change in the barrier for electrons between insulators was no better than predicting none. Where our DFT code holds a lanthanide's 4f shell in the core, it uses pslibrary's PAW files with an added f projector. That projector was set by agreement with VASP, so a repeat in VASP isn't wholly independent.", "caveats": ["The learned potential treated Nd as La. DFT has Nd with its 4f shell in the core, so the edges leave out any 4f levels.", "By our own rule, a cell is partly crystallised if its cations' strongest Bragg peak is over half a perfect crystal's. Glassy ones have 0.15 to 0.4 of it, and some lie between.", "The hybrid's gaps of these glasses can miss those of real films by about 2 eV either way. Silica's is 9.9 eV against a measured 8.9 (Afanas'ev and Stesmans, 2000), and MgO's barriers on GaN are 2.3 eV for holes and 0.1 for electrons, against a measured 1.2 and 2.8 (Supardan and colleagues, 2019)."], "quench_ps": 13.8, "partly_crystallised": false, "density_g_cm3": 5.373, "optical_permittivity_zz": 3.346, "gap_ev": {"r2scan": 4.23, "hse06": 5.247, "dielectric_dependent_pbe0": 6.421, "dielectric_dependent_pbe0_with_vibrations": 6.192}, "cations": {"Nd": {"anions_around": 7.24, "median_bond_angstrom": 2.504}, "P": {"anions_around": 4.0, "median_bond_angstrom": 1.539}}, "largest_force_left_ev_angstrom": 0.022, "structure_from_learned_potential": {"lattice_angstrom": [[11.749, 0.0, 0.0], [0.0, 11.749, 0.0], [0.0, 0.0, 11.749]], "sites_fractional": [["O", 0.2473, 0.7263, 0.2175], ["O", 0.8268, 0.826, 0.0997], ["O", 0.6477, 0.1335, 0.4822], ["O", 0.2779, 0.824, 0.6223], ["Nd", 0.5982, 0.3333, 0.8473], ["P", 0.4596, 0.7599, 0.9347], ["O", 0.9984, 0.1464, 0.7613], ["Nd", 0.2124, 0.7112, 0.029], ["O", 0.6614, 0.9678, 0.8616], ["O", 0.5871, 0.7293, 0.9532], ["Nd", 0.5578, 0.371, 0.305], ["O", 0.1525, 0.1959, 0.459], ["P", 0.5801, 0.2309, 0.5358], ["O", 0.4901, 0.0627, 0.0662], ["O", 0.1832, 0.9064, 0.0285], ["Nd", 0.4327, 0.6915, 0.2873], ["Nd", 0.9401, 0.4484, 0.2681], ["Nd", 0.1003, 0.7564, 0.3391], ["O", 0.8426, 0.6362, 0.1999], ["Nd", 0.8841, 0.4752, 0.8642], ["O", 0.4946, 0.4443, 0.7286], ["P", 0.3783, 0.4466, 0.0726], ["P", 0.8859, 0.7087, 0.0984], ["Nd", 0.5132, 0.0132, 0.7619], ["O", 0.6156, 0.7126, 0.2147], ["O", 0.9538, 0.4028, 0.0734], ["O", 0.4138, 0.7871, 0.4671], ["O", 0.2677, 0.1567, 0.9931], ["O", 0.3846, 0.6582, 0.9014], ["O", 0.65, 0.3417, 0.5066], ["P", 0.5564, 0.1493, 0.1383], ["O", 0.0375, 0.3267, 0.8643], ["O", 0.4495, 0.1838, 0.8718], ["Nd", 0.5161, 0.9869, 0.4136], ["O", 0.9881, 0.3613, 0.6026], ["O", 0.8393, 0.2464, 0.8616], ["O", 0.1871, 0.1448, 0.2245], ["O", 0.579, 0.2662, 0.0848], ["O", 0.4446, 0.9067, 0.2542], ["O", 0.6739, 0.9212, 0.3198], ["P", 0.3349, 0.7241, 0.548], ["Nd", 0.6578, 0.5653, 0.0881], ["Nd", 0.587, 0.5312, 0.5899], ["Nd", 0.2722, 0.2784, 0.345], ["O", 0.4474, 0.4265, 0.9639], ["O", 0.113, 0.7687, 0.842], ["O", 0.5016, 0.5192, 0.4019], ["P", 0.3192, 0.1845, 0.8759], ["O", 0.9528, 0.888, 0.3777], ["Nd", 0.6118, 0.8934, 0.1287], ["P", 0.2424, 0.9447, 0.5651], ["O", 0.7861, 0.8343, 0.5731], ["O", 0.0003, 0.5991, 0.3917], ["O", 0.2607, 0.4948, 0.035], ["O", 0.3491, 0.0164, 0.5585], ["O", 0.1842, 0.9206, 0.4512], ["O", 0.6365, 0.7158, 0.4908], ["O", 0.152, 0.9904, 0.6476], ["Nd", 0.7994, 0.2652, 0.0952], ["Nd", 0.3199, 0.4939, 0.7825], ["O", 0.8379, 0.648, 0.9913], ["O", 0.1292, 0.3839, 0.2633], ["O", 0.9956, 0.15, 0.9769], ["Nd", 0.1346, 0.3077, 0.0795], ["O", 0.0537, 0.7327, 0.633], ["O", 0.4159, 0.8, 0.0535], ["O", 0.9125, 0.2411, 0.2546], ["O", 0.9263, 0.1137, 0.5246], ["Nd", 0.8308, 0.2607, 0.6186], ["P", 0.967, 0.2164, 0.8676], ["O", 0.5847, 0.8964, 0.6002], ["O", 0.3916, 0.6426, 0.6298], ["O", 0.2342, 0.4096, 0.6125], ["O", 0.9258, 0.6675, 0.7887], ["O", 0.7256, 0.4265, 0.968], ["P", 0.6634, 0.7929, 0.5939], ["O", 0.0152, 0.7141, 0.1067], ["O", 0.7467, 0.4239, 0.7217], ["Nd", 0.7829, 0.7781, 0.3516], ["O", 0.2409, 0.6658, 0.4777], ["Nd", 0.3062, 0.0042, 0.1405], ["O", 0.352, 0.3428, 0.1478], ["O", 0.4397, 0.8554, 0.8498], ["O", 0.659, 0.7192, 0.7012], ["O", 0.7248, 0.4184, 0.2208], ["O", 0.5835, 0.2111, 0.6659], ["Nd", 0.9581, 0.934, 0.59], ["Nd", 0.1034, 0.9765, 0.8675], ["P", 0.0505, 0.6915, 0.7571], ["Nd", 0.7788, 0.8196, 0.8522], ["O", 0.4521, 0.5272, 0.1488], ["Nd", 0.0893, 0.5246, 0.5552], ["O", 0.676, 0.0973, 0.1568], ["O", 0.4912, 0.1641, 0.2531], ["O", 0.1122, 0.5734, 0.7624], ["O", 0.2715, 0.2994, 0.8351], ["O", 0.2775, 0.0921, 0.7925], ["Nd", 0.0125, 0.105, 0.3465], ["O", 0.9321, 0.9177, 0.7884], ["Nd", 0.1555, 0.2351, 0.6474], ["O", 0.4625, 0.2445, 0.4811]]}, "structure_after_r2scan": {"lattice_angstrom": [[11.46, 0.144, -0.445], [0.144, 11.598, 0.209], [-0.445, 0.209, 11.62]], "sites_fractional": [["O", 0.2534, 0.7153, 0.2246], ["O", 0.8183, 0.8308, 0.0797], ["O", 0.6657, 0.1229, 0.5004], ["O", 0.2743, 0.8137, 0.6231], ["Nd", 0.599, 0.3225, 0.8509], ["P", 0.4512, 0.7584, 0.9261], ["O", 0.9883, 0.1607, 0.7685], ["Nd", 0.2147, 0.7147, 0.0352], ["O", 0.6503, 0.9635, 0.8658], ["O", 0.5828, 0.7227, 0.9476], ["Nd", 0.5575, 0.3601, 0.2924], ["O", 0.1868, 0.2086, 0.4614], ["P", 0.5859, 0.2208, 0.5361], ["O", 0.4948, 0.065, 0.0693], ["O", 0.1804, 0.9105, 0.0258], ["Nd", 0.4436, 0.6875, 0.2932], ["Nd", 0.9453, 0.4559, 0.2683], ["Nd", 0.1017, 0.7597, 0.3336], ["O", 0.8419, 0.6398, 0.192], ["Nd", 0.8771, 0.4756, 0.8737], ["O", 0.4893, 0.4338, 0.7288], ["P", 0.3801, 0.445, 0.0758], ["P", 0.8858, 0.7143, 0.0919], ["Nd", 0.497, 0.013, 0.7528], ["O", 0.6223, 0.7086, 0.2197], ["O", 0.9524, 0.4152, 0.0763], ["O", 0.3978, 0.7755, 0.4627], ["O", 0.2795, 0.1919, 0.9952], ["O", 0.3707, 0.656, 0.9022], ["O", 0.6504, 0.335, 0.5048], ["P", 0.5804, 0.1431, 0.1348], ["O", 0.0362, 0.3356, 0.8792], ["O", 0.4478, 0.1805, 0.8604], ["Nd", 0.5224, 0.9889, 0.4053], ["O", 0.9727, 0.3703, 0.5914], ["O", 0.8383, 0.2488, 0.8854], ["O", 0.1837, 0.1359, 0.214], ["O", 0.5908, 0.2658, 0.083], ["O", 0.4388, 0.9052, 0.2511], ["O", 0.6738, 0.9175, 0.3195], ["P", 0.3264, 0.7144, 0.5488], ["Nd", 0.6617, 0.5685, 0.0871], ["Nd", 0.5873, 0.5169, 0.5963], ["Nd", 0.2878, 0.3686, 0.416], ["O", 0.4354, 0.4151, 0.9641], ["O", 0.0959, 0.7693, 0.8533], ["O", 0.4682, 0.4935, 0.4027], ["P", 0.3151, 0.1923, 0.8713], ["O", 0.95, 0.8844, 0.375], ["Nd", 0.6096, 0.8895, 0.1257], ["P", 0.2415, 0.9411, 0.568], ["O", 0.7859, 0.8143, 0.56], ["O", 0.9775, 0.6181, 0.3931], ["O", 0.2555, 0.4941, 0.0409], ["O", 0.3539, 0.0068, 0.5725], ["O", 0.1826, 0.9276, 0.4466], ["O", 0.6257, 0.7003, 0.4822], ["O", 0.1484, 0.985, 0.6456], ["Nd", 0.8078, 0.2706, 0.0998], ["Nd", 0.3188, 0.4949, 0.7838], ["O", 0.8427, 0.6509, 0.9821], ["O", 0.1414, 0.4136, 0.2812], ["O", 0.0164, 0.144, 0.9855], ["Nd", 0.1409, 0.3069, 0.1101], ["O", 0.0437, 0.7448, 0.6357], ["O", 0.4159, 0.8044, 0.0434], ["O", 0.9426, 0.2515, 0.2523], ["O", 0.9569, 0.1285, 0.5331], ["Nd", 0.8306, 0.2527, 0.6238], ["P", 0.9712, 0.2219, 0.8824], ["O", 0.5849, 0.8875, 0.5931], ["O", 0.3934, 0.6298, 0.6325], ["O", 0.2211, 0.4187, 0.5882], ["O", 0.9186, 0.656, 0.7769], ["O", 0.718, 0.4303, 0.9688], ["P", 0.6613, 0.7784, 0.5849], ["O", 0.0178, 0.7227, 0.1152], ["O", 0.7411, 0.4169, 0.7202], ["Nd", 0.7865, 0.7619, 0.3554], ["O", 0.2208, 0.6573, 0.4858], ["Nd", 0.3056, 0.0166, 0.1295], ["O", 0.3682, 0.3476, 0.1686], ["O", 0.4266, 0.8504, 0.8313], ["O", 0.6641, 0.7032, 0.6962], ["O", 0.7295, 0.4176, 0.2269], ["O", 0.5836, 0.2057, 0.6682], ["Nd", 0.9473, 0.934, 0.5742], ["Nd", 0.0918, 0.9777, 0.8582], ["P", 0.0432, 0.6934, 0.759], ["Nd", 0.7729, 0.8202, 0.8459], ["O", 0.4653, 0.5299, 0.1415], ["Nd", 0.0614, 0.5402, 0.5634], ["O", 0.703, 0.0864, 0.1343], ["O", 0.5412, 0.1548, 0.2588], ["O", 0.1197, 0.5795, 0.7635], ["O", 0.2656, 0.3004, 0.8022], ["O", 0.2617, 0.0881, 0.8089], ["Nd", 0.051, 0.1126, 0.3524], ["O", 0.9141, 0.9239, 0.7701], ["Nd", 0.1339, 0.2349, 0.636], ["O", 0.467, 0.2269, 0.4665]]}, "run_times": ["r²SCAN and HSE06 on the channel's crystal in our DFT code (4 atoms): 11 s on 16 vCPUs (Intel Xeon).", "melt, quench and vibrations of the glass with PET-MAD, 6 runs (101 atoms): 1,680 to 4,231 s each on 4 vCPUs (AMD EPYC).", "r²SCAN relaxation of the glass in our DFT code, 6 runs (101 atoms): 338 to 724 s each on 16 vCPUs (Intel Xeon).", "levels of the glass in our DFT code, once with HSE06 and twice with dielectric-dependent PBE0, 6 runs (101 atoms): 313 to 523 s each on 16 vCPUs (Intel Xeon).", "melt and quench of the insulator on the channel with PET-MAD, 10 runs (278 atoms): 534 to 1,595 s each on 16 vCPUs (AMD EPYC, Intel Xeon).", "r²SCAN relaxation of the stack in our DFT code, 10 runs (368 atoms): 575 to 1,674 s each on 16 vCPUs (Intel Xeon)."]}